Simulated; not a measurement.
{"formula": "Mg2AgZn6", "space_group": "C2/m", "property": "electric field gradients and quadrupole couplings", "method": {"name": "r²SCAN", "program": "dft", "known_error": "In our tests on 74 crystals, 83 quadrupole couplings of various elements lay typically 10% from the measured ones, and within 25% four times in five, though small ones can be far off."}, "notes": ["The gradients are for atoms at rest. Vzz is the tensor's principal value of largest size. A coupling is the size of eQVzz/h, for the isotope's tabulated quadrupole moment Q (Stone, IAEA, INDC(NDS)-0833, 2021). A site's number counts its element's sites in the structure's order."], "caution": "Some of these results are doubtful; see the notes after them.", "structure": {"cell": {"a": 8.36, "b": 5.145, "c": 6.912, "beta": 100.87}, "sites": [["Mg", "4i", 0.3257, 0, 0.9148], ["Ag", "2a", 0, 0, 0], ["Zn", "4i", 0.2344, 0, 0.4623], ["Zn", "8j", 0.0478, 0.2551, 0.6917]], "relaxed_in": "r²SCAN", "starting_structure": "a calculated one from the Alexandria database"}, "values": {"sites": {"Mg": {"Vzz_1e21_V_per_m2": -0.81, "asymmetry": 0.82, "isotope": "25Mg", "quadrupole_coupling_size_MHz": 3.88, "highest_NQR_line_MHz": 1.06}, "Ag": {"Vzz_1e21_V_per_m2": 9.36, "asymmetry": 0.4}, "Zn1": {"Vzz_1e21_V_per_m2": 4.28, "asymmetry": 0.03, "Vzz_axis": "at 88° to its shortest bond (to Zn)", "isotope": "67Zn", "quadrupole_coupling_size_MHz": 12.6, "highest_NQR_line_MHz": 3.79}, "Zn2": {"Vzz_1e21_V_per_m2": 3.74, "asymmetry": 0.84, "Vzz_axis": "at 85° to its shortest bond (to Zn)", "isotope": "67Zn", "quadrupole_coupling_size_MHz": 11.0, "highest_NQR_line_MHz": 3.0}}}, "ground_state": {"method": "r²SCAN", "program": "dft", "energy_above_hull_meV_per_atom": 63, "magnetic_order": "none"}, "notes_on_the_results": {"notes": ["At Mg and Ag, a coarser mesh of k-points may change the gradient by up to a quarter, or by 0.04 × 10²¹ V/m² where it is small.", "Where the asymmetry is near 1, Vzz's sign and axis say little."]}, "run_times": {"this_property": ["r²SCAN single point with electric field gradients, 2 runs (9 atoms): 18 s (1,280 k-points) and 39 s (2,890 k-points) on 16 vCPUs (AMD EPYC)."]}}